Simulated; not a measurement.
{"formula": "La2CuAuAl6", "space_group": "P4mm", "property": "plasma frequency and Fermi velocity", "method": {"name": "r²SCAN", "program": "The DFT code and BoltzTraP2 26.3.1", "known_error": "In our tests on 28 metals, its plasma frequencies missed the measured ones by 13% in the median and were mostly too high, most of all in the magnets Fe and FeSn, at 1.7 and 2.6 times the measured."}, "notes": ["BoltzTraP2 interpolated the bands from 654 irreducible k-points. The sums over the Fermi surface are at 300 K, without spin–orbit coupling. The plasma frequency is Drude's, unscreened. All electrons are taken to have one mean free path λ, which isn't calculated. Correlations that make electrons heavier are left out."], "structure": {"cell": {"a": 4.328, "c": 10.797}, "sites": [["La", "1a", 0, 0, 0], ["La", "1b", 0.5, 0.5, 0.4919], ["Cu", "1a", 0, 0, 0.3568], ["Au", "1b", 0.5, 0.5, 0.8604], ["Al", "1a", 0, 0, 0.5816], ["Al", "1b", 0.5, 0.5, 0.0936], ["Al", "2c", 0.5, 0, 0.2451], ["Al", "2c", 0.5, 0, 0.7344]], "relaxed_in": "r²SCAN", "starting_structure": "a calculated one from the Materials Project"}, "values": {"plasma_frequency_eV": 4.04, "rms_fermi_velocity_1e5_m_per_s": 7.04, "resistivity_times_mean_free_path_1e-16_ohm_m2": 22.7, "lowest_plasma_frequency_eV": 3.59, "highest_plasma_frequency_eV": 4.25, "resistivity_times_mean_free_path_along_best_axis_1e-16_ohm_m2": 20.8, "resistivity_times_mean_free_path_along_worst_axis_1e-16_ohm_m2": 28.0}, "ground_state": {"method": "r²SCAN", "program": "dft", "energy_above_hull_meV_per_atom": 2, "magnetic_order": "none"}, "notes_on_the_results": {"notes": ["The plasma frequency is 4.25 eV in the ab plane and 3.59 along c, with a root mean square of 4.04. On their own k-mesh, these sums have 0.25 states per eV and atom at the Fermi level.", "The resistivity times λ is 20.8 × 10⁻¹⁶ Ω m² in the ab plane and 28.0 along c, with a harmonic mean of 22.7."]}, "run_times": {"this_property": ["r²SCAN single point with band energies (10 atoms, 256 k-points, bands at 50 k-points): 23 s on 4 vCPUs (AMD EPYC).", "r²SCAN single point with band energies, 6 runs (10 atoms, 256 k-points): from 13 s (bands at 105 k-points) to 32 s (bands at 654 k-points) on 16 vCPUs (AMD EPYC), summing to 2.1 min.", "BoltzTraP2, band interpolation and Boltzmann transport, 4 runs (10 atoms, 4 bands): from 4 s (50 irreducible k-points) to 7 s (654 irreducible k-points) on 4 vCPUs (AMD EPYC), summing to 22 s.", "Together these used 37 vCPU-minutes."]}}